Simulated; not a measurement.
{"formula": "LaZn2Si2", "space_group": "P4/mmm", "property": "orbital make-up of the electronic states", "method": {"name": "r²SCAN, with Löwdin's projections of the states", "program": "our DFT code", "known_error": "In our tests on 61 crystals, our DFT code and VASP agreed within 0.05 eV on a centre and 1 point on a share nine times in ten, but another choice of orbitals often changes a share by 10 to 60% of itself, and typically moves a centre by 0.1 eV, or by 0.3 for an early metal's d and 0.7 for a metal's p."}, "notes": ["Our DFT code projects the states on free atoms' orbitals, made orthogonal by Löwdin's method, and our own script averages over energy, so counts and shares are approximate.", "A shell's centre is the mean energy of the middle 80% of its filled states, over all its element's atoms, and its marks are the means around their 10% and 90% points. Its count includes its share of the bonds, so a formally empty shell has one too.", "In our tests against measurement (in arXiv:1505.05245 and arXiv:2007.11150), r²SCAN put the d states of Zn and Cd 1.6 to 3.2 eV too high.", "Energies are from the Fermi level, and states are counted down to −12 eV, or −17 for La 5d, Zn 3d and Si 3p. A shell may have gaps between its marks, so its centre is a mean and needn't be a level. Weight in a distant band can pull a mark far out, and the centre too.", "Densities of states are of both spins, and are converged to about 5%, except beside narrow peaks and in dips. Those at the Fermi level are averaged over about 0.1 eV, so beside a steep edge they take in its tail.", "The rest of the states lies in shells that aren't named, such as most elements' outer s, or in no orbital, as between the atoms. Most metals' empty p shells aren't projected on, so their neighbours' counts and shares take in part of that weight.", "The d shell of La is wide enough to take in part of the neighbours' states, so its weight in the filled states and at the Fermi level can be too high.", "The f shell of La is empty in the free atom, so its count is mixed in from other states, and its weight in the filled states and at the Fermi level depends much on the projection."], "caution": "The crystal's structure or ground state is in some doubt; see the notes after the results.", "values": {"filled_shells": {"La 5d": {"electrons_per_atom": 2.6, "centre_eV": -2.98, "lower_mark_eV": -8.2, "upper_mark_eV": -0.7}, "La 4f": {"electrons_per_atom": 0.2, "centre_eV": -1.7, "lower_mark_eV": -5.6, "upper_mark_eV": -0.2}, "Zn 3d": {"electrons_per_atom": 9.9, "centre_eV": -8.0, "lower_mark_eV": -8.4, "upper_mark_eV": -7.7}, "Si 3p": {"electrons_per_atom": 3.2, "centre_eV": -3.73, "lower_mark_eV": -7.9, "upper_mark_eV": -1.2}}, "states_at_the_fermi_level_per_eV_per_atom": 0.28, "mean_states_per_eV_per_atom_in_ranges_from_the_fermi_level": {"−1.5 to 0 eV": 0.32, "−0.3 to 0 eV": 0.26, "0 to 0.3 eV": 0.32, "0 to 1.5 eV": 0.49}, "shares_at_the_fermi_level_percent": {"Si 3p": 33, "La 5d": 30, "La 4f": 9, "Zn 3d": 2, "the rest": 26}, "states_at_the_fermi_level_per_eV_per_atom_of_its_element": {"La 5d": 0.42, "La 4f": 0.13, "Zn 3d": 0.013, "Si 3p": 0.23}}, "structure": {"cell": {"a": 4.141, "c": 5.462}, "sites": [["La", "1a", 0, 0, 0], ["Zn", "2e", 0, 0.5, 0.5], ["Si", "2h", 0.5, 0.5, 0.2135]], "relaxed_in": "r²SCAN", "starting_structure": "a guess, made by putting other elements into another crystal's structure, and relaxing or resizing it with learned potentials"}, "ground_state": {"method": "r²SCAN", "program": "our DFT code", "energy_above_hull_meV_per_atom": 81, "magnetic_order": "none"}, "notes_on_the_results": {"notes": ["Within 1.5 eV of the Fermi level the density of states, per eV and atom and averaged over about 0.1 eV, is highest (0.77) at the upper end of that range. Within 1.5 eV of the Fermi level it is lowest (0.24) at −0.40 eV.", "The remaining notes are on the crystal's structure and ground state.", "Another structure of this formula, one from Alexandria in space group I4/mmm, lies 48 meV per atom below the crystal."]}, "run_times": {"this_property": ["Our DFT code, r²SCAN single point with density of states (5 atoms, 567 k-points, 3,072-point k-mesh for the density of states): 21 s on 4 vCPUs (Intel Xeon)."]}}